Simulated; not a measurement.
{"material": "amorphous Sb₅₃Te₂₇Se₂₀", "family": "selector and phase-change alloys", "design": {"base": "Sb", "second": "Te", "second_percent": 27, "third": "Se", "third_percent": 20, "fourth": null, "fourth_percent": 0}, "nominal_atomic_percent": {"Sb": 53.0, "Se": 20.0, "Te": 27.0}, "method": "One cell of this glass, which learned potentials quenched from the melt and DFT then relaxed. One cell's values scatter about the glass's. The melts were cooled under a load, which was chosen to bring six trial glasses near their measured densities. So fast a quench leaves more disorder than a real glass has, and the composition may really crystallise or unmix. The cells were relaxed in r²SCAN+rVV10 at one k-point, without spin, first by VASP and then more tightly by our DFT code, which moved this cell's atoms by up to 0.07 Å. The density, the neighbours, the spectrum and HSE06's levels are our DFT code's, of the cells as it left them. The moduli, the formation energy and any dielectric constant are VASP's, of the cells as VASP had left them. A cell counts as relaxed if no force is over 0.15 eV/Å. A learned potential proposes how the ions follow a strain or a field, and directions in which it slides are pinned. That can leave one cell's modulus a fifth too high. The moduli are Voigt's averages, an upper bound. Neighbours are counted within 0.4 Å of the sum of their covalent radii but not across four-membered rings, and their means are over the atoms. The mean bond length averages each kind of bond's median. The formation energy is from the elements' crystals and molecules, whose runs had their own cutoff and k-meshes, with no correction. The electrons' responses are plain r²SCAN's. The spectrum is our DFT code's, of independent electrons on a 2×2×2 mesh, with the empty bands raised by HSE06's shift. Tauc's line is fitted where α is 100,000 to 400,000 per cm. The index is at 1550 nm, from that spectrum alone. The index leaves out the defects' absorption, below the Tauc gap or under 0.25 eV in r²SCAN. A nearly gapless cell's index can be a fifth from the others'. In plain r²SCAN this cell's gap is 0.33 eV at Γ, but 0.16 eV on the spectrum's mesh, so a gap at Γ overstates its band gap.", "check_against_measurements": {"summary": "Against measurements on chalcogenide films and glasses, this method's mean error, and its root-mean-square error in a change, were: density 3% low and 4% (32 cases, and 1 with no value); Young's modulus 14% low and 20% (32 cases); index 7% high and 11% (18 cases); dielectric constant κ 4% high and 24% (8 cases, and 2 with no value); Tauc gap 22% low and 29% (27 cases). Over amorphous materials of all sorts, they were 1% high and 2% for 50 bond lengths, and 1% high and 13% for 53 coordination numbers. Between like materials the Tauc gap did no better than predicting no change. There were too few cases to judge dielectric constant κ. No formation energy or thermal conductivity was compared. The check didn't have our DFT code's relaxation, spectra and levels, so the errors with those are untested.", "properties": {"density": {"bar": "met", "least_change_taken_as_resolved": "10%"}, "Young's modulus": {"bar": "missed, with an error in a change of 20%, against a bar of 13% and 44% for predicting no change", "least_change_taken_as_resolved": "22%"}, "refractive index": {"bar": "missed, with an error in a change of 11%, against a bar of 3.5% and 22% for predicting no change", "least_change_taken_as_resolved": "13%"}, "mean bond length": {"bar": "missed, with an error in a change of 2.7% among films, against a bar of 2% and 22% for predicting no change", "least_change_taken_as_resolved": "4%"}, "mean coordination number": {"bar": "missed, with an error in a change of 13% (15% among films), against a bar of 10% and 69% for predicting no change", "least_change_taken_as_resolved": "17%"}}, "failed": {"Tauc gap, between like materials": "an error in a change of 29%, against a bar of 9% and 24% for predicting no change"}}, "atoms_in_the_cell": {"Sb": 54, "Se": 20, "Te": 27}, "density_g_per_cm3": 5.758, "youngs_modulus_gpa": null, "mean_coordination": 2.614, "mean_bond_length_angstrom": 2.812, "formation_energy_ev_per_atom": -0.025, "refractive_index": 4.856, "tauc_gap_ev": 0.628, "bulk_modulus_gpa": null, "shear_modulus_gpa": null, "hse06_gap_between_levels_at_gamma_ev": 0.513, "failures": [], "structure_from_the_learned_potential": {"cubic_cell_side_angstrom": 14.698, "positions_angstrom": {"Sb": [[10.322, 6.694, 6.035], [4.691, 11.122, 2.407], [4.172, 2.987, 0.703], [4.027, 5.75, 11.394], [8.358, 11.532, 10.042], [7.295, 13.474, 8.183], [11.393, 8.2, 1.551], [4.088, 10.962, 12.826], [10.295, 10.079, 7.992], [3.291, 9.245, 4.122], [2.236, 12.637, 11.286], [12.368, 10.631, 10.011], [0.206, 13.337, 3.745], [1.107, 10.937, 5.032], [3.148, 7.756, 9.548], [9.616, 13.188, 6.51], [7.41, 9.499, 6.129], [0.591, 2.204, 14.277], [13.869, 6.899, 4.889], [14.594, 1.931, 7.281], [0.713, 6.174, 8.755], [10.918, 9.241, 12.113], [7.518, 8.467, 12.05], [8.698, 11.191, 0.218], [4.593, 10.017, 6.594], [1.995, 13.774, 1.047], [9.498, 14.475, 12.619], [3.215, 3.368, 5.735], [3.441, 7.241, 13.816], [13.442, 13.617, 12.44], [7.612, 0.797, 0.03], [6.847, 5.839, 10.952], [12.373, 6.437, 11.679], [5.915, 0.329, 11.68], [12.741, 3.26, 5.342], [1.134, 4.875, 2.105], [5.014, 12.859, 5.912], [10.608, 0.117, 2.72], [13.693, 13.946, 7.616], [6.955, 7.148, 8.318], [7.938, 3.624, 3.183], [2.459, 10.886, 8.774], [12.509, 2.645, 10.02], [6.175, 3.188, 9.012], [13.148, 1.428, 3.07], [14.604, 9.86, 7.733], [8.969, 0.952, 5.015], [3.033, 0.854, 8.794], [12.907, 9.668, 14.166], [10.636, 4.453, 13.042], [8.088, 1.125, 9.805], [6.095, 5.214, 4.812], [7.162, 5.714, 1.17], [11.077, 0.144, 8.438]], "Se": [[3.866, 13.303, 3.523], [4.415, 7.017, 7.34], [14.192, 14.04, 0.278], [1.169, 7.874, 6.487], [2.604, 3.883, 8.142], [7.381, 13.2, 1.313], [11.009, 12.94, 10.419], [14.262, 8.309, 9.916], [9.725, 1.952, 1.071], [12.685, 13.544, 5.118], [10.528, 2.334, 6.575], [4.584, 13.569, 9.924], [1.887, 1.881, 1.917], [1.632, 1.236, 5.476], [14.637, 11.339, 12.207], [2.389, 9.093, 12.207], [2.381, 13.022, 7.253], [7.513, 12.587, 12.275], [0.576, 4.633, 4.772], [2.031, 4.379, 13.969]], "Te": [[9.935, 4.136, 10.313], [9.853, 7.627, 9.256], [9.502, 7.056, 14.478], [12.535, 5.528, 7.458], [4.025, 2.452, 11.041], [14.527, 4.398, 11.112], [6.73, 4.006, 13.697], [7.962, 4.742, 7.088], [5.875, 9.842, 10.117], [13.198, 3.634, 1.19], [5.271, 1.517, 6.848], [11.267, 5.467, 3.613], [7.398, 7.628, 3.954], [10.979, 12.798, 14.432], [3.162, 0.193, 13.452], [14.115, 10.785, 2.754], [11.987, 1.817, 12.689], [5.882, 8.564, 14.38], [14.083, 7.127, 13.791], [9.859, 10.304, 2.649], [0.263, 0.411, 10.434], [4.211, 5.454, 2.231], [11.718, 9.253, 5.645], [7.372, 11.818, 4.449], [2.446, 10.873, 0.514], [5.917, 1.7, 2.822], [0.551, 7.651, 2.355]]}}, "structure_relaxed_by_dft": {"cubic_cell_side_angstrom": 14.955, "positions_angstrom": {"Sb": [[10.594, 6.824, 6.254], [4.633, 11.245, 2.314], [4.649, 3.23, 0.76], [4.136, 5.891, 11.613], [8.439, 11.807, 10.145], [7.431, 13.779, 8.266], [11.579, 8.411, 1.454], [4.09, 11.152, 12.975], [10.477, 10.261, 8.135], [3.269, 9.31, 4.007], [2.242, 12.889, 11.559], [12.61, 11.145, 9.925], [0.337, 13.451, 3.928], [0.884, 10.763, 4.821], [3.351, 7.828, 9.662], [9.855, 13.411, 6.699], [7.364, 9.666, 6.32], [0.497, 2.425, 14.542], [14.198, 6.882, 5.054], [14.712, 2.031, 7.431], [0.81, 6.386, 8.989], [10.957, 10.009, 12.028], [7.61, 8.661, 12.252], [8.749, 11.424, 0.384], [4.511, 10.389, 6.391], [1.724, 14.079, 0.964], [9.557, 14.59, 12.782], [3.089, 3.567, 6.138], [3.504, 7.459, 13.967], [13.646, 13.932, 12.637], [7.884, 0.693, 0.052], [6.952, 6.017, 11.277], [12.707, 6.198, 12.11], [5.934, 0.395, 11.898], [12.867, 3.284, 5.442], [1.351, 4.955, 2.108], [5.033, 13.156, 5.782], [10.975, 0.043, 2.67], [13.895, 14.248, 7.641], [7.081, 7.187, 8.603], [8.245, 3.726, 3.311], [2.711, 10.978, 8.662], [12.658, 2.659, 10.286], [6.205, 3.26, 9.135], [13.391, 1.562, 3.101], [0.052, 9.909, 7.829], [9.216, 0.67, 4.919], [3.149, 0.697, 8.984], [12.973, 9.699, 14.204], [10.865, 4.343, 13.44], [8.072, 1.152, 9.96], [6.47, 5.243, 5.085], [7.502, 5.866, 1.336], [11.298, 0.235, 8.456]], "Se": [[3.766, 13.409, 3.483], [4.703, 6.677, 7.663], [14.202, 14.567, 0.255], [1.263, 7.834, 6.651], [2.307, 3.835, 8.505], [7.735, 13.506, 1.59], [11.266, 13.347, 10.447], [14.549, 8.56, 10.009], [9.972, 1.878, 1.109], [12.998, 13.852, 5.118], [10.529, 2.323, 6.428], [4.735, 13.822, 10.14], [1.983, 1.754, 1.684], [1.644, 1.331, 5.799], [0.05, 11.762, 12.634], [2.45, 9.249, 12.307], [2.463, 13.285, 7.431], [7.587, 12.814, 12.396], [0.407, 4.562, 4.923], [1.81, 4.727, 14.4]], "Te": [[10.181, 4.285, 10.68], [10.322, 8.035, 9.919], [9.684, 7.177, 14.727], [12.732, 5.501, 7.621], [4.101, 2.465, 11.188], [14.724, 4.404, 11.371], [7.079, 4.037, 14.206], [8.226, 4.79, 7.388], [6.103, 10.08, 10.249], [13.455, 3.784, 1.281], [5.238, 1.679, 6.984], [11.415, 5.512, 3.878], [7.639, 7.716, 4.244], [11.081, 12.733, 14.348], [2.841, 14.939, 13.472], [14.35, 11.183, 2.507], [12.134, 1.816, 12.951], [5.965, 8.674, 14.576], [14.413, 7.293, 14.05], [10.075, 10.473, 2.668], [0.056, 0.498, 10.514], [4.391, 5.585, 2.292], [12.018, 9.326, 5.863], [7.385, 11.865, 4.519], [2.511, 11.021, 0.403], [6.104, 1.913, 2.862], [0.55, 7.641, 2.493]]}}, "structure_as_vasp_had_left_it": {"cubic_cell_side_angstrom": 14.947, "positions_angstrom": {"Sb": [[10.57, 6.812, 6.253], [4.632, 11.227, 2.314], [4.579, 3.209, 0.761], [4.117, 5.887, 11.638], [8.441, 11.797, 10.156], [7.433, 13.763, 8.259], [11.582, 8.39, 1.427], [4.114, 11.168, 12.956], [10.45, 10.261, 8.137], [3.248, 9.278, 3.999], [2.264, 12.913, 11.533], [12.607, 11.137, 9.917], [0.385, 13.456, 3.954], [0.856, 10.735, 4.808], [3.348, 7.82, 9.664], [9.86, 13.381, 6.686], [7.372, 9.633, 6.312], [0.527, 2.42, 14.529], [14.166, 6.883, 5.074], [14.701, 2.035, 7.431], [0.798, 6.377, 8.995], [10.963, 10.002, 12.041], [7.624, 8.645, 12.261], [8.739, 11.421, 0.361], [4.513, 10.362, 6.388], [1.772, 14.064, 0.975], [9.562, 14.618, 12.757], [3.081, 3.573, 6.114], [3.492, 7.48, 13.987], [13.645, 13.939, 12.627], [7.869, 0.714, 0.045], [6.944, 5.991, 11.287], [12.681, 6.204, 12.111], [5.945, 0.422, 11.89], [12.842, 3.275, 5.428], [1.313, 4.956, 2.121], [5.047, 13.137, 5.794], [10.968, 0.024, 2.65], [13.893, 14.233, 7.631], [7.084, 7.195, 8.611], [8.205, 3.689, 3.308], [2.71, 10.962, 8.666], [12.649, 2.641, 10.306], [6.215, 3.275, 9.124], [13.392, 1.54, 3.098], [0.038, 9.907, 7.827], [9.199, 0.646, 4.899], [3.161, 0.707, 8.961], [13.003, 9.72, 14.209], [10.854, 4.356, 13.484], [8.094, 1.163, 9.944], [6.44, 5.229, 5.083], [7.457, 5.838, 1.333], [11.29, 0.234, 8.444]], "Se": [[3.759, 13.387, 3.494], [4.702, 6.649, 7.674], [14.236, 14.54, 0.26], [1.255, 7.822, 6.658], [2.273, 3.828, 8.481], [7.746, 13.504, 1.591], [11.273, 13.348, 10.447], [14.538, 8.563, 10.015], [9.964, 1.889, 1.115], [13.002, 13.867, 5.096], [10.509, 2.31, 6.409], [4.753, 13.827, 10.129], [2.004, 1.793, 1.709], [1.643, 1.325, 5.797], [0.053, 11.761, 12.574], [2.461, 9.265, 12.302], [2.477, 13.275, 7.429], [7.576, 12.833, 12.394], [0.402, 4.559, 4.909], [1.852, 4.715, 14.393]], "Te": [[10.158, 4.285, 10.72], [10.294, 8.021, 9.915], [9.664, 7.173, 14.687], [12.72, 5.497, 7.627], [4.091, 2.485, 11.17], [14.707, 4.403, 11.388], [7.063, 4.016, 14.177], [8.23, 4.792, 7.384], [6.103, 10.068, 10.246], [13.466, 3.794, 1.277], [5.244, 1.685, 6.966], [11.402, 5.495, 3.87], [7.647, 7.685, 4.226], [11.086, 12.724, 14.314], [2.869, 0.014, 13.471], [14.353, 11.231, 2.478], [12.123, 1.808, 12.983], [5.966, 8.681, 14.596], [14.428, 7.3, 14.031], [10.066, 10.448, 2.647], [0.055, 0.52, 10.489], [4.395, 5.572, 2.311], [11.998, 9.325, 5.853], [7.376, 11.835, 4.49], [2.496, 11.058, 0.383], [6.063, 1.872, 2.856], [0.521, 7.659, 2.501]]}}, "notes_on_the_results": {"why_null": "Values of youngs_modulus_gpa, bulk_modulus_gpa and shear_modulus_gpa that aren't known to be sound are left out."}, "run_times": ["melt and quench on a learned NEP in LAMMPS, and an anneal on PET-MAD-S 1.6, 6 runs (99 to 101 atoms): 633 to 1,307 s each on 4 vCPUs (AMD EPYC, Intel Xeon).", "r²SCAN+rVV10 relaxation in our DFT code, 5 runs (99 to 101 atoms): 141 to 184 s each on 8 vCPUs (AMD EPYC, Intel Xeon).", "r²SCAN optical spectrum and HSE06 levels in our DFT code, 5 runs (99 to 101 atoms): 168 to 205 s each on 16 vCPUs (AMD EPYC, Intel Xeon)."]}